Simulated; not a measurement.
{"kind": "the pinning of a ferroelectric domain wall by a point defect", "material": "HfO₂", "phase": "the polar orthorhombic phase (Pca2₁), with its long axis a, its polar and spacer layers of oxygen stacked along b, and its polar axis c. Its non-polar parent is taken as the cubic fluorite", "condition": "on its own relaxed lattice", "wall": "180° wall on (100), with the tetragonal pattern kept and the polar layers in register", "domains": "B is A under the operation (−a,b,−c) about a cation's site of the cubic fluorite. The tetragonal pattern is the oxygen columns' alternating shift along a.", "route": "As the wall moves, each oxygen stays within its own tetrahedron of cations.", "defect": "Sc in place of Hf, with a charge of −1", "site": "at (0, 0, 0) of the non-polar parent's cell", "method": "Plane-wave PAW DFT at 0 K, with no applied field and no zero-point energy, in our DFT code, whose builds are named with the runs below. The main method is r²SCAN+rVV10, on whose forces the structures were relaxed. The periodic cell has 192 sites and two walls, and is 42 Å long. Its vectors are held at the clean cell's, midway through a step. The defect repeats every 7.1 Å along the wall, one to 51 Å², and every energy is for that area. A uniform background balances its charge, with no correction. Its images make a charged sheet, whose field can attract a wall that is more polarisable than a domain. One wall was put at 6 places, 2.6 Å apart. At each, the defect began on its own site, wherever the switching had carried that, and its diffusion wasn't searched. Deep in a domain the defect lies 11.8 Å or more from either wall. Each time DFT relaxed it, the learned potential PET-MAD then relaxed 11 shaken copies, and DFT tried the lowest other forms that it found, and those from the wall's other places, if any. PET-MAD also relaxed up to 8 starts each time with one nearby oxygen moved by about 1 Å. DFT tried up to three low forms from those, and any like forms from the other places, short of a hop, which lowered none of the structures. A wall's stated distance leaves out any slide or lean of under a fifth of a step. At its lowest place, the host's moves and any empty site count from a clean cell whose wall lies only about there, which can shift them by 0.1 Å or more. A climbing elastic band joins each place to the next. It began on the clean wall's path, and on another too where PET-MAD found a lower one from other orders of the moving rows. The values in r²SCAN, PBEsol, LDA and HSE06 are single points on the main method's structures, stretched to each one's own lattice, which tend to agree better than separate relaxations would. Our DFT code's energies are on a shifted 2×2×1 k-mesh, at a cutoff of 540 eV (510 in HSE06). Its search for lower electronic states was on for each of those points, which were closed shells, without spin.", "numerical_checks": "For 55 cases in AlN, GaN and ZnO, a cell of 1.5 or 2 times the area, with longer columns, changed 54 bindings by 0.012 eV on average (7% of their mean size, and 0.15 eV at most, though some under 0.04 eV rose by half or more), and one by 0.22 eV, or 46% (GaN's N vacancy with a charge of +3, which took another form in the wider cell). But the barrier through the defect, less the clean wall's, fell in 46 of the 47 that have one, on average by about 100% of its mean size, and in nine enough to change its sign. For three defects in PbTiO₃, at 2.25 times the area, those two changes were 27% and 87%. For six at HfO₂'s Pbca wall, at twice the area, they were 7% and 104%, and for a charged vacancy the second changed sign. At another of HfO₂'s (010) walls three bindings fell by 8 to 38%, most for a charged vacancy that had held the wall partway through a step. So barriers, and such bindings, hold only for the cell that is named. Other walls of fluorites, and the niobates, hadn't been compared so. In 16 cases VASP's bindings on the same structures differed by 4% on average. Three times as many shaken copies changed none of 15 defects in AlN, HfO₂ and PbTiO₃ by over 1 meV, but shakes can miss a lower form altogether. Only fluorites can have had such starts, and the method says if they did. ", "series": ["The 180° wall on (100), with the tetragonal pattern kept and the polar layers in register, moving so that each oxygen stays within its own tetrahedron of cations, in HfO₂, on its own relaxed lattice, with a defect at (0, 0, 0) of the non-polar parent's cell, in a supercell of 192 sites, changing the defect", "The 180° wall on (100), with the tetragonal pattern kept and the polar layers in register, moving so that each oxygen stays within its own tetrahedron of cations, with Sc in place of a cation, with a charge of −1, at (0, 0, 0) of the non-polar parent's cell, in a supercell of 192 sites, changing the crystal"], "lab_check": "No measured wall energy, barrier or binding energy was found for HfO₂ or ZrO₂, so these values are unchecked. Of the first twelve 180° walls calculated in Hf₀.₅Zr₀.₅O₂, the main method's lowest is the one that is locally Pbca, which is the one that has been imaged (PMC8814215). That is a weak test, since earlier calculations agree. A preprint's line scans find more La at two of HfO₂'s walls than in the domains (arXiv:2603.15041), and our mark, set beforehand, was that La paired with a vacancy binds by over 0.05 eV at more than half of the walls. It does so at four of the six that were calculated, one of them by only 0.07 eV, and the other two give no binding, since the vacancy hops. That too is weak, as it tests only a sign, and our rule for telling a hop was settled after those runs.", "doubts": ["A free wall's step shifts one domain by 0.7 Å against the other. The fixed cell hinders that, which favours places midway through a step.", "Some of these results are doubtful; see the notes after them."], "frame": "The wall lies in the xy plane, with the domain A above it and B below, and a step moves it upwards, so that B grows. From the non-polar parent, A's cations are shifted against its anions towards +x, and B's towards −x, and at a 90° wall both towards +z as well. A row is a line of atoms along x.", "meanings": "The binding energy is how far the lowest of the wall's places lies below the defect deep in the domain that it prefers. It's about zero or negative for a defect that repels the wall. The highest climb is the largest rise from any place to a later one as the wall passes, where steps beyond those calculated are taken to have the clean barrier.", "binding_energy_eV": {"r²SCAN+rVV10": 0.016, "r²SCAN": 0.01, "PBEsol": 0.018, "LDA": 0.031, "HSE06": 0.008}, "energy_deep_in_B_less_that_deep_in_A_eV": {"r²SCAN+rVV10": 0.002, "r²SCAN": 0.002, "PBEsol": 0.003, "LDA": 0.002, "HSE06": 0.003}, "clean_wall's_barrier_eV": {"r²SCAN+rVV10": 0.308, "r²SCAN": 0.321, "PBEsol": 0.321, "LDA": 0.316, "HSE06": 0.337}, "barrier_of_the_step_through_the_defect_upwards_and_downwards_eV": {"r²SCAN+rVV10": [0.309, 0.306], "r²SCAN": [0.307, 0.304], "PBEsol": [0.324, 0.321], "LDA": [0.342, 0.339], "HSE06": [0.327, 0.324]}, "highest_climb_to_pass_the_defect_upwards_and_downwards_eV": {"r²SCAN+rVV10": [0.327, 0.326], "r²SCAN": [0.334, 0.336], "PBEsol": [0.341, 0.342], "LDA": [0.349, 0.347], "HSE06": [0.348, 0.35]}, "agreement": "The methods agree on the sign of the defect's binding energy to the wall, and span 74% of the largest value. The methods disagree on the sign of the barrier of the step through the defect, as the mean of its two directions, less the clean wall's, and span 167% of the largest value. The methods agree on the sign of the highest climb to pass the defect, in the harder direction, less the clean wall's barrier, and span 61% of the largest value.", "as_the_wall_passes": {"states": ["defect deep in A", "wall 6.6 Å below the defect", "top of band 1", "wall 3.9 Å below the defect", "top of band 2", "wall 1.3 Å below the defect", "top of band 3", "wall 1.3 Å above the defect", "top of band 4", "wall 3.9 Å above the defect", "top of band 5", "wall 6.5 Å above the defect", "defect deep in B"], "energies_eV": {"r²SCAN+rVV10": [0.0, -0.006, 0.306, -0.01, 0.309, -0.016, 0.292, -0.014, 0.309, -0.013, 0.306, -0.003, 0.002], "r²SCAN": [0.0, -0.006, 0.321, -0.007, 0.325, -0.009, 0.298, -0.006, 0.325, -0.01, 0.32, -0.003, 0.002], "PBEsol": [0.0, -0.005, 0.32, -0.008, 0.324, -0.018, 0.305, -0.015, 0.323, -0.011, 0.32, -0.002, 0.003], "LDA": [0.0, -0.005, 0.315, -0.01, 0.315, -0.031, 0.311, -0.028, 0.315, -0.013, 0.314, -0.002, 0.002], "HSE06": [0.0, -0.006, 0.337, -0.005, 0.342, -0.005, 0.323, -0.002, 0.342, -0.008, 0.335, -0.004, 0.003]}}, "in_r²SCAN+rVV10": {"clean_wall_energy_mJ_per_m2": 276, "single_domain": {"lattice_Å": {"a": 5.231, "b": 5.018, "c": 5.043}, "change_of_polarisation_as_the_wall_passes_by_Berry_phases_µC_per_cm2": 108.0}, "deep_in_A": {"Sc in place of Hf": {"distances_to_the_nearest_counter_ions_Å": [2.04, 2.13, 2.16, 2.16, 2.19, 2.24, 2.32, 3.23], "Bader_charge": 2.14}, "furthest_move_of_a_host_atom": "O, by 0.07 Å"}, "deep_in_B": {"Sc in place of Hf": {"distances_to_the_nearest_counter_ions_Å": [2.05, 2.13, 2.16, 2.17, 2.19, 2.24, 2.31, 3.24], "Bader_charge": 2.14}, "furthest_move_of_a_host_atom": "O, by 0.07 Å"}, "at_the_lowest_of_the_wall's_places": {"Sc in place of Hf": {"distances_to_the_nearest_counter_ions_Å": [2.04, 2.09, 2.17, 2.18, 2.2, 2.21, 2.3, 2.99], "Bader_charge": 2.13}, "furthest_move_of_a_host_atom": "Hf, by 0.05 Å"}}, "from_the_last_filled_level_to_the_first_empty_one_on_the_k-mesh_deep_in_A_deep_in_B_and_at_the_lowest_place_eV": {"about": "The charged sheet bends the bands across this cell, which can narrow these by 1 eV or more, and in a squat cell its images can widen them. So they're neither the crystal's gap nor a lone defect's level.", "r²SCAN+rVV10": [4.32, 4.28, 4.11], "HSE06": [5.41, 5.36, 5.19], "with_the_walls_and_no_defect": {"r²SCAN+rVV10": 4.85, "HSE06": 6.02}}, "structure_in_r²SCAN+rVV10": {"about": "The atoms within 3.9 Å of the defect at the lowest of the wall's places, in Å from it.", "atoms": ["Sc 0.000 0.000 0.000", "O 1.201 -1.307 -1.002", "O -1.664 -1.104 0.633", "O -1.401 0.886 -1.394", "O 1.322 1.374 1.057", "O 0.830 -1.051 1.746", "O -1.223 1.345 1.251", "O 1.131 1.185 -1.614", "O -1.461 -1.690 -1.989", "Hf -2.444 -0.050 2.242", "Hf 2.183 -0.311 -2.572", "Hf -2.464 2.336 -0.345", "Hf 2.568 -0.047 2.258", "Hf 0.058 2.303 2.581", "Hf 2.558 2.326 -0.318", "Hf -0.283 1.999 -2.924", "O 3.415 -1.090 0.619", "Hf -2.485 -2.692 -0.318", "Hf 0.058 -2.688 2.594", "Hf 2.579 -2.682 -0.345", "Hf -2.835 -0.304 -2.598"]}, "notes_on_the_results": {"doubts": ["The clean barrier in this cell is 12% below that of the same wall in its narrowest cell, for equal areas."]}, "run_times": ["r²SCAN+rVV10 relaxation of the unit cell in our DFT code, with starts or steps proposed by the learned potential PET-MAD, and its Berry phases (12 atoms): 73 s on 8 vCPUs (AMD EPYC).", "r²SCAN+rVV10 relaxations and elastic bands of a clean wall in our DFT code, with starts or steps proposed by the learned potential PET-MAD (96 atoms): 3,454 s on 8 vCPUs (AMD EPYC).", "r²SCAN+rVV10 single points in our DFT code, with a search for lower electronic states (96 atoms): 697 s on 8 vCPUs (AMD EPYC).", "r²SCAN+rVV10 relaxations and elastic bands of the clean wall in the defect's cell, in our DFT code, with starts or steps proposed by the learned potential PET-MAD (192 atoms): 2,606 s on 32 vCPUs (AMD EPYC).", "r²SCAN+rVV10 relaxations of the defect with the wall at one place, in our DFT code, with starts or steps proposed by the learned potential PET-MAD, 8 runs (192 atoms): 210 to 542 s each on 16 vCPUs (AMD EPYC, Intel Xeon).", "r²SCAN+rVV10 relaxations in our DFT code, where the defect's forms at the wall's places differed, from each other's: 10 s on 16 vCPUs (Intel Xeon).", "a search by the learned potential PET-MAD for forms of the defect with one anion moved far, and r²SCAN+rVV10 relaxations in our DFT code of any low ones, 8 runs: 62 to 185 s each on 16 vCPUs (AMD EPYC, Intel Xeon).", "r²SCAN+rVV10 elastic bands of one step of the wall, in our DFT code, with starts or steps proposed by the learned potential PET-MAD, 5 runs (192 atoms): 1,556 to 2,844 s each on 16 vCPUs (AMD EPYC, Intel Xeon).", "r²SCAN+rVV10 single points in our DFT code, with a search for lower electronic states, 2 runs (192 atoms): 1,169 to 4,171 s each on 16 vCPUs (AMD EPYC).", "r²SCAN relaxation of the unit cell in our DFT code, with starts or steps proposed by the learned potential PET-MAD, and its Berry phases (12 atoms): 61 s on 8 vCPUs (AMD EPYC).", "r²SCAN single points in our DFT code, with a search for lower electronic states, 2 runs (192 atoms): 1,146 to 3,070 s each on 16 vCPUs (AMD EPYC).", "PBEsol relaxation of the unit cell in our DFT code, with starts or steps proposed by the learned potential PET-MAD, and its Berry phases (12 atoms): 63 s on 8 vCPUs (AMD EPYC).", "PBEsol single points in our DFT code, with a search for lower electronic states, 2 runs (192 atoms): 296 to 1,067 s each on 16 vCPUs (AMD EPYC, Intel Xeon).", "LDA relaxation of the unit cell in our DFT code, with starts or steps proposed by the learned potential PET-MAD, and its Berry phases (12 atoms): 55 s on 8 vCPUs (AMD EPYC).", "LDA single points in our DFT code, with a search for lower electronic states, 2 runs (192 atoms): 282 to 793 s each on 16 vCPUs (AMD EPYC).", "HSE06 relaxation of the unit cell in our DFT code, with starts or steps proposed by the learned potential PET-MAD (12 atoms): 63 s on 8 vCPUs (AMD EPYC).", "HSE06 single points in our DFT code, with a search for lower electronic states, 2 runs (192 atoms): 195 to 365 s each on one H100."]}